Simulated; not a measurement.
{"formula": "Rb2CaThSe4", "space_group": "P2/m", "property": "orbital make-up of the electronic states", "method": {"name": "r²SCAN+rVV10, with Löwdin's projections of the states", "program": "our DFT code", "known_error": "In our tests on 61 crystals, our DFT code and VASP agreed within 0.05 eV on a centre and 1 point on a share nine times in ten, but another choice of orbitals often changes a share by 10 to 60% of itself, and typically moves a centre by 0.1 eV, or by 0.3 for an early metal's d and 0.7 for a metal's p."}, "notes": ["Our DFT code projects the states on free atoms' orbitals, made orthogonal by Löwdin's method, and our own script averages over energy, so counts and shares are approximate.", "A shell's centre is the mean energy of the middle 80% of its filled states, over all its element's atoms, and its marks are the means around their 10% and 90% points. Its count includes its share of the bonds, so a formally empty shell has one too.", "Energies are from the valence-band top, and states are counted down to −12 eV, or −17 for Rb 4p, Th 6d and Se 4p. A shell may have gaps between its marks, so its centre is a mean and needn't be a level. Weight in a distant band can pull a mark far out, and the centre too.", "The shares of the highest filled and the lowest empty state are means over any states that are degenerate with them. Those within 0.3 eV can differ, since a flatter band nearby can outweigh that state.", "In reality the 5f states of Th are much changed by spin–orbit coupling and by correlation, which are left out, so their figures are only a rough guide.", "The rest of the states lies in shells that aren't named, such as most elements' outer s, or in no orbital, as between the atoms. Most metals' empty p shells aren't projected on, so their neighbours' counts and shares take in part of that weight.", "The empty d shell of Ca is projected on for the shares, and not for the counts.", "The d shells of Ca and Th are wide enough to take in part of the neighbours' states, so their weight in the filled states can be too high.", "The f shell of Th is empty in the free atom, so its count is mixed in from other states, and its weight in the filled states depends much on the projection.", "r²SCAN puts the empty f levels of Th too low, so their share of the lowest empty states can be too high.", "These states are calculated without spin–orbit coupling, which would split Rb 4p, Se 4p, Th 5f and Th 6d.", "The remaining notes are on the crystal's structure and ground state.", "The gap in r²SCAN+rVV10 is typically 20 to 30% too narrow, by our tests."], "values": {"filled_shells": {"Rb 4p": {"electrons_per_atom": 6.0, "centre_eV": -10.26, "lower_mark_eV": -10.8, "upper_mark_eV": -9.9}, "Th 6d": {"electrons_per_atom": 2.3, "centre_eV": null, "lower_mark_eV": null, "upper_mark_eV": -1.1}, "Th 5f": {"electrons_per_atom": 0.6, "centre_eV": -0.82, "lower_mark_eV": -3.6, "upper_mark_eV": -0.3}, "Se 4p": {"electrons_per_atom": 5.0, "centre_eV": -1.2, "lower_mark_eV": -2.3, "upper_mark_eV": -0.3}}, "shares_within_0.3_eV_of_the_valence_band_top_percent": {"Se 4p": 89, "Th 5f": 5, "Ca 3d": 2, "Th 6d": 1, "the rest": 3}, "shares_within_0.3_eV_of_the_conduction_band_bottom_percent": {"Th 6d": 67, "Se 4p": 7, "Th 5f": 5, "Ca 3d": 3, "the rest": 18}, "shares_of_the_highest_filled_state_percent": {"Se 4p": 96, "Th 6d": 1, "the rest": 3}, "shares_of_the_lowest_empty_state_percent": {"Th 6d": 67, "Ca 3d": 6, "Se 4p": 6, "the rest": 21}}, "structure": {"cell": {"a": 7.443, "b": 4.361, "c": 8.273, "beta": 107.65}, "sites": [["Rb", "1a", 0, 0, 0], ["Rb", "1e", 0.5, 0.5, 0], ["Ca", "1f", 0, 0.5, 0.5], ["Th", "1g", 0.5, 0, 0.5], ["Se", "2m", 0.2425, 0, 0.6996], ["Se", "2n", 0.2722, 0.5, 0.2979]], "relaxed_in": "r²SCAN+rVV10", "starting_structure": "a calculated one from the Alexandria database"}, "ground_state": {"method": "r²SCAN+rVV10", "program": "our DFT code", "energy_above_hull_meV_per_atom": 3, "magnetic_order": "none"}, "notes_on_the_results": {"notes": ["Part of Th 6d lies far down, among the s bands, which pull its lower mark down to −11.2 eV, and can pull its centre too, which comes out at −2.79 eV, so neither is given as a value.", "The highest energy at which Rb 4p holds most of the states is −9.70 eV, and the next band begins 6.80 eV above that."]}, "run_times": {"this_property": ["Our DFT code, r²SCAN+rVV10 single point with density of states, 2 runs (8 atoms, 96 k-points, 728-point k-mesh for the density of states): 21 to 33 s each on 16 vCPUs.", "Of these, the runs added for the analysis of the shells (methods run: r²SCAN+rVV10) used 5.6 vCPU-minutes.", "Of these, the runs added for the analysis of the band edges (methods run: r²SCAN+rVV10) used 8.8 vCPU-minutes.", "A calculation may also rest on runs that weren't added for it."]}}